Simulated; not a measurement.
{"formula": "BaDyFe2O5", "space_group": "Pmma", "property": "band gap", "method": {"name": "HSE06, without phonons or spin–orbit coupling", "program": "our DFT code", "known_error": "In our tests on 44 magnetic insulators of 3d metals, HSE06 missed the measured gap, mostly an edge of absorption, by 0.7 eV on average, and was usually too wide."}, "notes": ["Whether the gap is direct is judged in the zone of the magnetic cell, which is twice as large as the crystal's primitive cell and folds its bands.", "Real 4f levels can lie within the gap, and absorb light below it.", "The remaining notes are on the crystal's structure and ground state.", "Dy is calculated as trivalent, with its 4f electrons held in the core, so their moment and levels are left out. Its PAW file is pslibrary's, regenerated with an added f projector that was set by agreement with VASP.", "r²SCAN+U can choose the wrong magnetic order, or give one to a crystal that really has none."], "caution": "The crystal's structure or ground state is in some doubt; see the notes after the results.", "structure": {"cell": {"a": 8.059, "b": 3.843, "c": 7.56}, "sites": [["Ba", "2a", 0, 0, 0], ["Dy", "2c", 0, 0, 0.5], ["Fe", "2f", 0.25, 0.5, 0.2554], ["Fe", "2f", 0.25, 0.5, 0.7306], ["O", "2e", 0.25, 0, 0.315], ["O", "2e", 0.25, 0, 0.6771], ["O", "2f", 0.25, 0.5, 0.0051], ["O", "4j", 0.0126, 0.5, 0.313]], "relaxed_in": "r²SCAN+U (U = 2.5 eV on Fe)", "starting_structure": "a measured one from the Crystallography Open Database"}, "values": {"band_gap_eV": 1.94, "gap_type": "indirect", "least_direct_gap_eV": 1.99, "sizes_of_the_largest_moments_within_atomic_spheres_μB": {"Fe": 3.79, "O": 0.14}}, "ground_state": {"method": "r²SCAN+U", "program": "our DFT code", "energy_above_hull_meV_per_atom": 16, "band_gap_eV": 1.33, "magnetic_order_without_4f_moments": "antiferromagnetic"}, "notes_on_the_results": {"notes": ["The remaining notes are on the crystal's structure and ground state.", "The lowest calculated mixture of competing phases rests on the fitted energy of Fe, with which that metal's compounds are usually off by 0.1 eV for each of its atoms, and seldom by over 0.3. Alloys and other metal-rich compounds of Fe are left out in r²SCAN+U, and one of them might lower the mixture."]}, "run_times": {"this_property": ["Our DFT code, HSE06 single point with band energies (36 atoms, 3×3×3 k-mesh, bands at 10 k-points, spin-polarised): 17 min on 32 vCPUs (AMD EPYC)."]}}